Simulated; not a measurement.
{"formula": "ThNCl", "space_group": "P4/nmm", "property": "orbital make-up of the electronic states", "method": {"name": "r²SCAN, with Löwdin's projections of the states", "program": "our DFT code", "known_error": "In our tests on 61 crystals, our DFT code and VASP agreed within 0.05 eV on a centre and 1 point on a share nine times in ten, but another choice of orbitals often changes a share by 10 to 60% of itself, and typically moves a centre by 0.1 eV, or by 0.3 for an early metal's d and 0.7 for a metal's p."}, "notes": ["Our DFT code projects the states on free atoms' orbitals, made orthogonal by Löwdin's method, and our own script averages over energy, so counts and shares are approximate.", "A shell's centre is the mean energy of the middle 80% of its filled states, over all its element's atoms, and its marks are the means around their 10% and 90% points. Its count includes its share of the bonds, so a formally empty shell has one too.", "What a shell has below the lowest energy that is counted, as in the 2s bands of N, O and F, is left out, so its count can be short.", "Energies are from the valence-band top, and states are counted down to −12 eV. A shell may have gaps between its marks, so its centre is a mean and needn't be a level. Weight in a distant band can pull a mark far out, and the centre too.", "The shares of the highest filled and the lowest empty state are means over any states that are degenerate with them. Those within 0.3 eV can differ, since a flatter band nearby can outweigh that state.", "In reality the 5f states of Th are much changed by spin–orbit coupling and by correlation, which are left out, so their figures are only a rough guide.", "The rest of the states lies in shells that aren't named, such as most elements' outer s, or in no orbital, as between the atoms. Most metals' empty p shells aren't projected on, so their neighbours' counts and shares take in part of that weight.", "The d shell of Th is wide enough to take in part of the neighbours' states, so its weight in the filled states can be too high.", "The f shell of Th is empty in the free atom, so its count is mixed in from other states, and its weight in the filled states depends much on the projection.", "r²SCAN puts the empty f levels of Th too low, so their share of the lowest empty states can be too high.", "These states are calculated without spin–orbit coupling, which would split Th 5f and Th 6d.", "The remaining notes are on the crystal's structure and ground state.", "The gap in r²SCAN is typically 20 to 30% too narrow, by our tests."], "values": {"filled_shells": {"Th 6d": {"electrons_per_atom": 1.8, "centre_eV": -2.91, "lower_mark_eV": -8.7, "upper_mark_eV": -1.1}, "Th 5f": {"electrons_per_atom": 0.7, "centre_eV": -1.39, "lower_mark_eV": -5.3, "upper_mark_eV": -0.3}, "N 2p": {"electrons_per_atom": 3.8, "centre_eV": -1.42, "lower_mark_eV": -2.8, "upper_mark_eV": -0.3}, "Cl 3p": {"electrons_per_atom": 5.4, "centre_eV": -3.53, "lower_mark_eV": -4.6, "upper_mark_eV": -1.9}}, "shares_within_0.3_eV_of_the_valence_band_top_percent": {"N 2p": 70, "Th 5f": 17, "Th 6d": 5, "Cl 3p": 3, "the rest": 5}, "shares_within_0.3_eV_of_the_conduction_band_bottom_percent": {"Th 5f": 51, "Th 6d": 37, "the rest": 11}, "shares_of_the_highest_filled_state_percent": {"N 2p": 73, "Th 5f": 18, "Th 6d": 4, "Cl 3p": 1, "the rest": 4}, "shares_of_the_lowest_empty_state_percent": {"Th 5f": 48, "Th 6d": 39, "the rest": 12}}, "structure": {"origin_choice": 2, "cell": {"a": 4.089, "c": 7.01}, "sites": [["Th", "2c", 0.25, 0.25, 0.1646], ["N", "2a", 0.75, 0.25, 0], ["Cl", "2c", 0.25, 0.25, 0.6227]], "relaxed_in": "r²SCAN", "starting_structure": "a calculated one from the Materials Project"}, "ground_state": {"method": "r²SCAN", "program": "our DFT code", "energy_above_hull_meV_per_atom": 0, "magnetic_order": "none"}, "run_times": {"this_property": ["Our DFT code, r²SCAN single point with density of states (6 atoms, 144 k-points, 1,568-point k-mesh for the density of states): 10 s on 4 vCPUs (AMD EPYC)."]}}